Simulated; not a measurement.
{"formula": "C11H11ClN2O2S", "space_group": "P-1", "property": "band gap under pressure", "method": {"name": "r²SCAN+rVV10, from cells of slightly less and more volume with the shape and atoms relaxed, at 0 K", "program": "dft", "known_error": "In our tests of r²SCAN on nine mostly stiff crystals without moments, the gap's dE/d ln V was on average 1.0 eV from the measured one and its dE/dP 7 meV per GPa, though a soft crystal's error per GPa can be many times that."}, "notes": ["Its molecules, chains or layers are only weakly bound to one another, so the modulus, and any slope per GPa, is rough.", "The remaining notes are on the crystal's structure and ground state.", "In a crystal of molecules, the gap in r²SCAN+rVV10 was typically 35 to 45% narrower than by G₀W₀ in our tests."], "structure": {"cell": {"a": 7.053, "b": 8.519, "c": 10.881, "alpha": 105.69, "beta": 111.46, "gamma": 96.72}, "sites": [["C", "2i", 0.0244, 0.2226, 0.2431], ["C", "2i", 0.0428, 0.0715, 0.7854], ["C", "2i", 0.0617, 0.0627, 0.1969], ["C", "2i", 0.0485, 0.4944, 0.2241], ["C", "2i", 0.1068, 0.755, 0.6886], ["C", "2i", 0.1778, 0.052, 0.7168], ["C", "2i", 0.2029, 0.8907, 0.6664], ["C", "2i", 0.2561, 0.8989, 0.102], ["C", "2i", 0.2822, 0.2028, 0.7045], ["C", "2i", 0.2961, 0.2179, 0.5865], ["C", "2i", 0.4473, 0.4739, 0.7925], ["H", "2i", 0.0218, 0.1963, 0.8239], ["H", "2i", 0.1192, 0.5369, 0.8427], ["H", "2i", 0.0792, 0.5657, 0.3322], ["H", "2i", 0.1349, 0.6328, 0.6507], ["H", "2i", 0.1362, 0.5695, 0.1869], ["H", "2i", 0.1193, 0.798, 0.0255], ["H", "2i", 0.2383, 0.1239, 0.4839], ["H", "2i", 0.3307, 0.8683, 0.1972], ["H", "2i", 0.368, 0.917, 0.0569], ["H", "2i", 0.3721, 0.2889, 0.1355], ["H", "2i", 0.425, 0.3553, 0.0109], ["O", "2i", 0.1241, 0.3454, 0.2153], ["O", "2i", 0.1976, 0.0544, 0.1353], ["N", "2i", 0.3675, 0.3477, 0.8208], ["N", "2i", 0.4641, 0.3687, 0.1147], ["S", "2i", 0.4169, 0.4215, 0.6181], ["Cl", "2i", 0.3567, 0.8487, 0.5731]], "relaxed_in": "r²SCAN+rVV10", "starting_structure": "a measured one from the Crystallography Open Database"}, "values": {"gap_slope_with_pressure_meV_per_GPa": -134, "gap_slope_with_log_volume_eV": 1.51, "least_direct_gap_slope_with_log_volume_eV": 1.35, "hydrostatic_bulk_modulus_GPa": 11.2}, "ground_state": {"method": "r²SCAN+rVV10", "program": "dft", "energy_above_hull_meV_per_atom": 290, "band_gap_eV": 3.16, "magnetic_order": "none"}, "notes_on_the_results": {"notes": ["With 2% less and more volume (steps of 0.02 in ln V), and the shape and atoms relaxed, the pressure changes by +0.25 and −0.20 GPa, which is a bulk modulus of 11.2 GPa. Each 1% of volume changes a by 0.15%, b by 0.42% and c by 0.25%, and the angles too.", "The r²SCAN+rVV10 gap changes by −31 meV when squeezed and by +29 meV when stretched, so dE/d ln V is 1.51 eV and dE/dP is −134.2 meV per GPa.", "The least direct gap changes by −29 meV when squeezed and by +25 meV when stretched, so its dE/d ln V is 1.35 eV and its dE/dP is −120.3 meV per GPa.", "The remaining notes are on the crystal's structure and ground state.", "Its volume ends 7% smaller than in the measured structure from which it began. The calculation leaves out thermal and zero-point expansion."]}, "run_times": {"this_property": ["r²SCAN+rVV10 relaxation in a fixed cell, 11 runs (56 atoms, 72 k-points): from 36 s (1 step) to 3.1 min (11 steps) on 16 vCPUs (Intel Xeon), summing to 26 min.", "r²SCAN+rVV10 single point with band energies, 3 runs (56 atoms, 24 k-points, bands at 83 k-points): 24 s to 1.8 min each on 16 vCPUs, summing to 3.1 min.", "Together these used 7.7 vCPU-hours."]}}